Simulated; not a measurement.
{"formula": "ErMn6Ge6", "space_group": "P6/mmm", "property": "altermagnetism and spin splitting", "method": {"name": "r²SCAN", "program": "our DFT code", "known_error": "Its classing of a given order agreed with a second analysis for all 137 antiferromagnets in our tests, so it is as sure as the calculated order and structure."}, "notes": ["The class leaves out the moments of the 4f electrons that are held in the core, and so holds only while those have no order of their own.", "The remaining notes are on the crystal's structure and ground state.", "Er is calculated as trivalent, with its 4f electrons held in the core, so their moment and levels are left out. Its PAW file is pslibrary's, regenerated with an added f projector that was set by agreement with VASP.", "r²SCAN can give a metal moments that are too large, or that the real one lacks, and can choose the wrong order."], "values": {"is_altermagnet_without_4f_moments": false, "largest_spin_moment_within_a_sphere_without_4f_moments_μB": 2.44, "best_other_order_less_best_altermagnet_meV_per_magnetic_atom": -178}, "structure": {"cell": {"a": 5.168, "c": 8.126}, "sites": [["Er", "1a", 0, 0, 0], ["Mn", "6i", 0.5, 0, 0.2511], ["Ge", "2c", "1/3", "2/3", 0], ["Ge", "2d", "1/3", "2/3", 0.5], ["Ge", "2e", 0, 0, 0.3437]], "relaxed_in": "r²SCAN", "starting_structure": "a calculated one from the Materials Project"}, "ground_state": {"method": "r²SCAN", "program": "our DFT code", "energy_above_hull_meV_per_atom": 17, "magnetic_order_without_4f_moments": "antiferromagnetic"}, "notes_on_the_results": {"notes": ["In the calculated order, spins are parallel out to 4.04 Å, and opposed in all of the Mn–Mn pairs at 4.08 Å and in none at 4.48 Å. The real crystal's pattern can be another.", "It isn't an altermagnet, since a translation takes one spin's atoms to the other's, which makes the two spins' bands the same at every k-point. Of the orders that were searched, the best altermagnet lies 178 meV per Mn higher. That compares the best order of each sort on the structure and k-points of the search's rougher runs, and so leaves out what each gains by relaxing."]}}